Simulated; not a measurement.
{"formula": "Ni7Si2Sb", "space_group": "I4/mmm", "property": "optical response and colour of a metal", "method": {"name": "r²SCAN", "program": "dft", "known_error": "In our tests on 21 metals, its reflectance near 633 nm missed the measured one by 4 percentage points in the median, but by 19 to 28 in copper, TiN and AuAl₂, and in an earlier test by 38 in VN."}, "notes": ["The spectrum is that of independent particles, without local fields or spin–orbit coupling. The free electrons' damping isn't calculated, but taken as 0.1 eV. The transitions between bands are smeared by 0.1 eV, and their lifetimes, which would smooth peaks and dips, are left out.", "A reflectance is a flat surface's at normal incidence, and the colour is that of its mirror reflection in daylight. They and ε are means over polarisations. The film is free-standing and has that mean ε, and the sunlight is AM1.5G. The sphere is far smaller than the wavelength, and a value for a range is a mean over photon energy.", "The lowest plasmon is taken as the first energy at which ε₁ rises through zero with an ε₂ under 2, or under 5 if that zero is sharp. The strongest peak of energy loss can lie far higher. Over 8 eV ε₁ often grazes zero, so the plasmon can be many eV wide, and another zero could have counted. Its energy hasn't been tested against measurement."], "values": {"unscreened_plasma_energy_of_free_electrons_eV": 4.16, "least_unscreened_plasma_energy_over_polarisations_eV": 4.09, "polarisation_of_plasmon_and_onset": "none, as they are those of the mean ε", "lowest_plasmon_eV": 18.65, "interband_onset_eV": null, "reflectance_percent": {"450 nm": 47, "550 nm": 57, "633 nm": 60, "650 nm": 61}, "permittivity_at_633_nm": {"ε1": -6.3, "ε2": 19}, "interband_ε2": {"0.5 eV": 75, "0.75 eV": 46, "1 eV": 29, "1.25 eV": 31, "1.5 eV": 27, "2 eV": 18, "3 eV": 8.7, "5 eV": 8.0}, "plasmonic_quality_−ε1/ε2_at_633_nm": 0.34, "colour_CIELAB": {"L*": 80, "a*": -1, "b*": 9, "C*": 9}, "sunlight_absorbed_by_an_opaque_piece_percent": 40, "daylight_through_a_10_nm_film_percent": 28, "width_of_hyperbolic_range_eV": 0.0, "absorption_of_a_small_sphere_in_water_um2_per_um3": {"400 to 700 nm": 21, "700 to 1350 nm": 5.1}, "mean_interband_ε2_from_800_to_2500_nm": 39}, "structure": {"cell": {"a": 3.697, "c": 17.974}, "sites": [["Ni", "2a", 0, 0, 0], ["Ni", "4d", 0, 0.5, 0.25], ["Ni", "8g", 0, 0.5, 0.1026], ["Si", "4e", 0, 0, 0.1749], ["Sb", "2b", 0, 0, 0.5]], "relaxed_in": "r²SCAN", "starting_structure": "a calculated one from the Alexandria database"}, "ground_state": {"method": "r²SCAN", "program": "dft", "energy_above_hull_meV_per_atom": 102, "magnetic_order": "none"}, "notes_on_the_results": {"notes": ["The free electrons' plasma energy is 4.16 eV (4.2 across c and 4.1 along c). The mean ε₁ first rises through zero at 3.09 eV, but with an ε₂ of 8.6 that is too damped to count as a plasmon. The lowest zero that is sharp, or has little loss, is the plasmon at 18.65 eV.", "The mean ε₂ of the transitions between bands is already over 1 at 0.3 eV, the lowest energy that is looked at, so no onset is given. A clear window, in which it stays under 1 just above the plasmon, is looked for only where the plasmon lies under 5 eV.", "At 633 nm, depending on the polarisation, it reflects 59% across c and 61% along c, a contrast of 2 points.", "The absorption of a small sphere of it in water has no strong, clear peak between 0.5 and 5 eV, but rises to 58 μm² per μm³ by 5 eV. The sphere's plasmon needs ε₁ near −3.5 and a small ε₂.", "From 7.13 eV to 7.72 eV, ε₁ is negative for one polarisation and positive for another, and that is the widest of several such stretches. But to count as hyperbolic it has to be larger in size than ε₂ in both, and no such range is 0.05 eV wide. Within that stretch it comes nearest at 7.60 eV, where ε is −0.48 + 5.2i across c and 0.63 + 5.8i along c."]}, "run_times": {"this_property": ["r²SCAN single point with independent-particle optics (10 atoms, 576 k-points, 151 bands, k·p interpolation between the k-points): 97 s on 4 vCPUs (Intel Xeon)."]}}